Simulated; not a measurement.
{"formula": "YSeS", "space_group": "P2_1/c", "property": "electric field gradients and quadrupole couplings", "method": {"name": "r²SCAN", "program": "dft", "known_error": "In our tests on 74 crystals, 83 quadrupole couplings of various elements lay typically 10% from the measured ones, and within 25% four times in five, though small ones can be far off."}, "notes": ["The gradients are for atoms at rest. Vzz is the tensor's principal value of largest size. A coupling is the size of eQVzz/h, for the isotope's tabulated quadrupole moment Q (Stone, IAEA, INDC(NDS)-0833, 2021)."], "caution": "Some of these results are doubtful; see the notes after them.", "structure": {"cell": {"a": 8.033, "b": 3.992, "c": 8.096, "beta": 90.16}, "sites": [["Y", "4e", 0.2144, 0.2192, 0.3728], ["Se", "4e", 0.4978, 0.6937, 0.3794], ["S", "4e", 0.1305, 0.7405, 0.1257]], "relaxed_in": "r²SCAN", "starting_structure": "a guess, made by putting other elements into another crystal's structure, and relaxing or resizing it with learned potentials"}, "values": {"sites": {"Y": {"Vzz_1e21_V_per_m2": -3.71, "asymmetry": 0.52}, "Se": {"Vzz_1e21_V_per_m2": 37.7, "asymmetry": 0.05}, "S": {"Vzz_1e21_V_per_m2": -3.74, "asymmetry": 0.32, "Vzz_axis": "along a (towards a neighbouring Y)", "isotope": "33S", "quadrupole_coupling_size_MHz": 6.28, "highest_NQR_line_MHz": 3.19}}}, "ground_state": {"method": "r²SCAN", "program": "dft", "energy_above_hull_meV_per_atom": 51, "magnetic_order": "none"}, "notes_on_the_results": {"notes": ["By Löwdin's projections, S's p orbital along the axis of Vzz holds 1.65 electrons, and the two across it 1.59 each on average. These counts move charge from anions to cations, so they compare only between sites with like neighbours, and to about 0.03 electron. In our tests an imbalance of under 0.2 electron followed the gradient poorly.", "At Y and Se, a coarser mesh of k-points may change the gradient by up to a quarter, or by 0.04 × 10²¹ V/m² where it is small.", "The remaining notes are on the crystal's structure and ground state.", "Another structure of this formula, one from Alexandria in space group Immm, lies 35 meV per atom below the crystal."]}, "run_times": {"this_property": ["r²SCAN single point with electric field gradients, 2 runs (12 atoms): 13 s (324 k-points) and 17 s (720 k-points) on 16 vCPUs (AMD EPYC).", "r²SCAN single point (12 atoms, 324 k-points): 21 s on 16 vCPUs (Intel Xeon).", "Together these used 14 vCPU-minutes."]}}